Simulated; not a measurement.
{"material": "amorphous SiO₂/largely crystalline HfO₂ with an oxide layer of 75% Ti and 25% Yb", "family": "dipole layers between amorphous silica and largely crystalline hafnia", "design": {"dopant": "Ti", "codopant": "Yb", "share": 25}, "added_cations_1e14_per_cm2": {"Ti": 5.44, "Yb": 1.81}, "method": "Learned potentials made this structure. NEP89 quenched the two films, and PET-MAD relaxed them, and then, with every mass set to 25 u, melted the middle of the stack at 5000 K, held it at 3200 K for 4.5 ps, cooled it to 1400 K in 9 ps and then to 100 K, and relaxed it. r²SCAN in VASP at 420 eV (PAW, Γ point, dipole correction) then relaxed it for up to 12 steps, towards 0.12 eV/Å. Atoms tagged 0 stayed where the potentials put them, and those tagged 2 moved as one body. A threshold shift is the vacuum step of a blank, which is the same stack with a layer of HfO₂, less this stack's. The learned potential is poor for open 4f shells, so it melted Lu in place of Yb, and only the DFT relaxation tells the two apart. There Yb is trivalent, with its 4f electrons held in the core, so their levels are left out of the gap. Our DFT code has no PAW file of Eu, Gd or Yb with 4f in the core, so VASP calculated these cells. The undoped ones are our DFT code's.", "check_against_measurements": "This method missed its check: for six elements, differences between mean shifts were 0.32 V off, where 0.25 was allowed and predicting no change gives 0.44. That supports a large change's direction, and not its size. The other quantities are unchecked. Measured with Ti alone, in other stacks: about +0.25 V for 1 nm of its oxide (Maeng et al., Applied Physics Letters 96, 082905, 2010). No measured shift was compared for Yb.", "limits": "There is no silicon channel, gate metal or fixed charge, and the layer was put at the interface by hand. The potentials have no explicit long-range electrostatics. PET-MAD's energies favour large dipoles more than r²SCAN's do, so it probably exaggerates differences between layers. The slab's free faces can set its gap. The melt's height is fixed by an assumed volume for each oxide, which the added thickness mostly repeats.", "note": "This is one small glass. Its step scatters from glass to glass by 0.6 to 1.2 V, depending on the layer, so only the mean of many is a prediction. A state's shares are of its weight inside VASP's PAW spheres, and another division would give other shares.", "zero_of_the_shifts": "The blank only adds HfO₂ to HfO₂, which should shift nothing, yet its vacuum step lies 0.26 ± 0.05 V from that of the stack with no layer, for an unknown cause. So the zero of these shifts is unsure by about that much, and those from the blank were mostly more negative than the measured ones. This layer's mean shift is negative from the blank and positive from the stack with no layer, so the calculation doesn't show which way it moves a threshold.", "threshold_shift_of_all_cells_V": {"mean": -0.087, "standard_error": 0.07, "cells": 126, "mean_from_the_stack_with_no_layer": 0.182}, "r2SCAN": {"vacuum_step_hafnia_less_silica_eV": -1.171, "slab_gap_eV": 2.766, "highest_filled_state_shares": {"O": 0.86, "Si": 0.0, "Hf": 0.09, "Ti": 0.01, "Yb": 0.04}, "lowest_empty_state_shares": {"O": 0.09, "Si": 0.0, "Hf": 0.03, "Ti": 0.88, "Yb": 0.0}, "threshold_shift_V": -0.095, "largest_force_left_eV_per_angstrom": 0.059, "dopants": {"Ti": {"effective_coordination_number": 4.39, "oxygen_bond_angstrom": 1.9, "share_of_its_oxygens_on_Si": 0.42, "share_of_its_oxygens_on_Hf": 0.54}, "Yb": {"effective_coordination_number": 5.35, "oxygen_bond_angstrom": 2.208, "share_of_its_oxygens_on_Si": 0.25, "share_of_its_oxygens_on_Hf": 0.83}}, "Si_O_Si_bridges": 40, "oxygens_on_one_Si": 16, "O_O_bonds": 0}, "structure_from_the_learned_potentials": {"cell_angstrom": [10.5, 10.5, 29.0], "elements": "O O Si O O O O O O Si Si O Si Si Si O O O Si O O O Si O O O Si Si O O Si O O O Si O Si O O Si O O O O O Si O Si O Si Si O O Si Si Si O O O O O Si O O O O Si Si O O O O Hf O O Hf Hf O O Hf O O O Hf O O O O O O O O O Hf O O O Hf Hf O O Hf O Hf O O Hf O Hf O Hf O O O Hf O Hf Hf O O O O O Hf Hf O Hf Hf Hf Hf O O O O O O Hf O O O O Hf O O Ti O O Yb O O O O Ti Ti O O O O O Ti O O Ti O Yb O Ti", "tags": "01111011100000101111101111100001011011100010001001100011011011101101010121122121111122211211222211222111122221212111122222112112111111221122222211111111111111111111111", "positions_angstrom": [[4.499, 5.243, 8.113], [2.163, 2.667, 9.581], [5.169, 4.008, 11.869], [9.796, 5.057, 10.627], [4.004, 8.729, 12.418], [5.368, 9.921, 7.943], [6.265, 0.77, 12.648], [10.06, 10.324, 9.912], [0.629, 6.054, 12.517], [0.792, 3.009, 8.764], [7.914, 2.068, 6.489], [8.447, 5.785, 8.623], [2.76, 0.124, 5.749], [0.438, 2.083, 5.979], [8.981, 6.294, 10.023], [2.792, 8.955, 5.336], [9.009, 4.907, 20.007], [9.928, 7.631, 9.882], [8.205, 5.047, 18.57], [7.72, 6.72, 10.922], [0.442, 9.057, 12.054], [0.823, 3.657, 5.594], [4.416, 8.627, 10.843], [5.743, 1.145, 9.94], [8.516, 9.044, 11.71], [8.057, 1.361, 10.653], [2.523, 3.6, 10.836], [3.788, 9.513, 8.137], [1.086, 4.467, 8.045], [6.609, 2.054, 5.484], [2.963, 7.455, 6.166], [4.188, 7.203, 10.103], [4.731, 3.863, 5.859], [6.466, 3.085, 11.74], [4.218, 5.673, 9.674], [4.02, 1.155, 5.331], [0.834, 6.84, 13.895], [10.056, 7.862, 14.153], [6.05, 8.84, 10.803], [8.201, 5.135, 7.166], [9.337, 1.757, 5.736], [6.716, 5.608, 6.597], [9.917, 0.939, 12.277], [8.079, 3.522, 7.193], [2.84, 0.066, 7.368], [6.01, 0.874, 8.359], [5.354, 5.033, 10.645], [5.057, 2.26, 6.017], [9.622, 5.495, 6.395], [9.638, 1.224, 10.671], [6.604, 1.548, 11.252], [3.342, 8.028, 7.644], [1.396, 0.926, 5.289], [5.08, 5.308, 6.584], [8.902, 3.673, 14.486], [0.005, 4.657, 12.019], [7.493, 1.018, 7.68], [3.828, 3.105, 11.652], [2.308, 7.452, 13.98], [1.676, 6.366, 6.183], [2.815, 5.068, 10.214], [7.163, 8.052, 11.674], [10.14, 2.522, 9.824], [4.261, 6.503, 5.786], [3.627, 9.594, 9.78], [9.396, 3.978, 12.968], [0.707, 5.04, 6.533], [9.947, 8.961, 10.781], [0.707, 1.94, 7.561], [1.227, 3.641, 11.79], [5.08, 1.998, 7.63], [4.743, 7.167, 15.259], [9.114, 4.755, 22.172], [5.749, 9.97, 20.042], [4.648, 4.54, 18.541], [3.863, 2.168, 23.278], [7.363, 2.169, 23.28], [4.928, 7.367, 19.612], [5.612, 6.118, 23.653], [9.941, 9.031, 18.686], [2.35, 10.084, 20.102], [2.04, 1.27, 15.993], [7.582, 3.709, 17.932], [4.954, 6.347, 17.496], [0.359, 8.892, 21.896], [9.115, 3.313, 23.702], [3.862, 8.891, 21.893], [3.801, 9.998, 18.062], [5.748, 2.136, 19.387], [3.867, 6.169, 21.694], [4.815, 2.264, 15.222], [8.932, 7.605, 19.665], [7.357, 8.89, 21.895], [9.107, 10.004, 22.179], [7.361, 6.171, 21.694], [9.108, 0.869, 23.652], [1.796, 5.04, 19.856], [0.139, 6.156, 19.632], [5.61, 10.007, 22.182], [7.367, 3.641, 21.886], [2.112, 3.31, 23.696], [0.488, 1.467, 19.536], [5.868, 8.241, 17.533], [3.991, 0.546, 16.293], [0.539, 0.172, 17.929], [0.363, 6.172, 21.693], [5.615, 4.757, 22.171], [5.611, 0.872, 23.658], [0.359, 7.414, 23.282], [7.937, 9.571, 18.12], [3.861, 7.415, 23.282], [1.104, 7.863, 19.235], [9.107, 8.559, 23.707], [3.154, 7.053, 17.706], [9.495, 6.762, 15.916], [1.003, 2.986, 17.794], [6.805, 8.113, 19.395], [0.361, 2.168, 23.276], [2.11, 6.115, 23.649], [3.865, 3.639, 21.884], [2.111, 0.869, 23.649], [0.359, 0.92, 21.693], [10.395, 8.488, 16.737], [3.216, 8.352, 19.189], [7.357, 7.415, 23.283], [2.759, 9.434, 15.607], [6.944, 9.396, 16.292], [2.11, 10.002, 22.177], [5.752, 3.041, 17.453], [2.725, 3.802, 18.547], [2.844, 4.212, 16.489], [9.304, 2.3, 19.488], [2.423, 2.264, 19.861], [5.253, 9.954, 15.06], [3.868, 0.92, 21.695], [2.11, 8.558, 23.705], [4.049, 0.949, 19.567], [0.592, 5.826, 15.152], [7.358, 0.921, 21.696], [0.363, 3.64, 21.882], [5.608, 8.562, 23.711], [2.114, 4.754, 22.171], [9.111, 6.117, 23.651], [5.613, 3.315, 23.697], [3.954, 3.886, 14.888], [2.412, 3.35, 14.289], [0.152, 10.472, 14.742], [7.603, 1.089, 19.487], [3.884, 2.065, 17.761], [5.048, 4.662, 13.379], [9.398, 10.325, 20.1], [9.541, 5.725, 17.769], [1.35, 3.03, 15.924], [1.07, 10.039, 16.168], [7.622, 2.644, 14.477], [7.912, 10.341, 14.646], [5.472, 4.769, 16.134], [7.675, 7.599, 15.727], [8.372, 5.125, 15.055], [6.616, 1.112, 14.403], [6.654, 7.61, 13.096], [10.124, 3.059, 15.34], [3.818, 8.391, 14.269], [6.3, 0.992, 16.808], [6.467, 6.096, 14.479], [7.0, 6.156, 18.53], [9.795, 9.875, 13.288]]}, "structure_after_r2SCAN": {"cell_angstrom": [10.5, 10.5, 29.0], "elements": "O O Si O O O O O O Si Si O Si Si Si O O O Si O O O Si O O O Si Si O O Si O O O Si O Si O O Si O O O O O Si O Si O Si Si O O Si Si Si O O O O O Si O O O O Si Si O O O O Hf O O Hf Hf O O Hf O O O Hf O O O O O O O O O Hf O O O Hf Hf O O Hf O Hf O O Hf O Hf O Hf O O O Hf O Hf Hf O O O O O Hf Hf O Hf Hf Hf Hf O O O O O O Hf O O O O Hf O O Ti O O Yb O O O O Ti Ti O O O O O Ti O O Ti O Yb O Ti", "tags": "01111011100000101111101111100001011011100010001001100011011011101101010121122121111122211211222211222111122221212111122222112112111111221122222211111111111111111111111", "positions_angstrom": [[4.499, 5.243, 8.113], [2.213, 2.677, 9.526], [5.402, 4.037, 11.731], [10.038, 5.141, 10.535], [4.264, 8.901, 12.36], [5.368, 9.921, 7.943], [6.464, 0.834, 12.635], [10.215, 10.356, 9.827], [0.974, 6.111, 12.388], [0.792, 3.009, 8.764], [7.914, 2.068, 6.489], [8.447, 5.785, 8.623], [2.76, 0.124, 5.749], [0.438, 2.083, 5.979], [9.106, 6.316, 9.967], [2.792, 8.955, 5.336], [9.535, 4.978, 19.854], [10.0, 7.676, 9.746], [8.719, 5.086, 18.422], [7.921, 6.708, 10.992], [0.644, 9.072, 11.903], [0.823, 3.657, 5.594], [4.58, 8.692, 10.783], [5.797, 1.137, 9.943], [8.698, 9.051, 11.658], [8.161, 1.206, 10.573], [2.686, 3.584, 10.768], [3.788, 9.513, 8.137], [1.086, 4.467, 8.045], [6.609, 2.054, 5.484], [2.963, 7.455, 6.166], [4.283, 7.252, 10.1], [4.731, 3.863, 5.859], [6.694, 3.108, 11.557], [4.309, 5.726, 9.658], [4.02, 1.155, 5.331], [1.283, 6.861, 13.771], [10.524, 7.904, 14.063], [6.229, 8.833, 10.664], [8.201, 5.135, 7.166], [9.337, 1.757, 5.736], [6.716, 5.608, 6.597], [10.083, 0.97, 12.218], [8.079, 3.522, 7.193], [2.84, 0.066, 7.368], [6.01, 0.874, 8.359], [5.521, 5.108, 10.546], [5.057, 2.26, 6.017], [9.622, 5.495, 6.395], [9.746, 1.21, 10.629], [6.746, 1.533, 11.195], [3.342, 8.028, 7.644], [1.396, 0.926, 5.289], [5.08, 5.308, 6.584], [9.288, 3.737, 14.414], [0.271, 4.742, 11.918], [7.493, 1.018, 7.68], [4.052, 3.136, 11.523], [2.794, 7.386, 13.859], [1.676, 6.366, 6.183], [2.935, 5.084, 10.207], [7.324, 8.099, 11.614], [10.167, 2.568, 9.844], [4.261, 6.503, 5.786], [3.684, 9.626, 9.778], [9.64, 4.122, 12.88], [0.707, 5.04, 6.533], [10.098, 8.982, 10.679], [0.707, 1.94, 7.561], [1.42, 3.632, 11.761], [5.08, 1.998, 7.63], [5.198, 7.137, 15.232], [9.65, 4.821, 21.99], [6.268, 10.015, 19.877], [5.129, 4.564, 18.368], [4.399, 2.234, 23.096], [7.899, 2.235, 23.098], [5.438, 7.417, 19.436], [6.148, 6.183, 23.471], [10.433, 9.079, 18.531], [2.878, 10.134, 19.933], [2.499, 1.295, 15.839], [8.076, 3.739, 17.806], [5.436, 6.388, 17.354], [0.895, 8.957, 21.714], [9.652, 3.379, 23.52], [4.398, 8.956, 21.711], [4.324, 10.034, 17.898], [6.263, 2.152, 19.189], [4.403, 6.235, 21.512], [5.214, 2.264, 15.033], [9.43, 7.665, 19.485], [7.893, 8.955, 21.713], [9.643, 10.069, 21.997], [7.897, 6.237, 21.512], [9.644, 0.935, 23.47], [2.312, 5.086, 19.667], [0.671, 6.21, 19.464], [6.146, 10.073, 22.0], [7.903, 3.706, 21.704], [2.648, 3.376, 23.514], [1.005, 1.511, 19.373], [6.392, 8.258, 17.384], [4.427, 0.574, 16.136], [1.041, 0.201, 17.776], [0.899, 6.237, 21.511], [6.151, 4.823, 21.989], [6.147, 0.938, 23.477], [0.896, 7.48, 23.1], [8.433, 9.644, 17.951], [4.397, 7.481, 23.1], [1.6, 7.926, 19.084], [9.643, 8.625, 23.525], [3.649, 7.109, 17.578], [9.943, 6.799, 15.791], [1.489, 3.005, 17.658], [7.312, 8.156, 19.227], [0.897, 2.233, 23.094], [2.646, 6.181, 23.467], [4.401, 3.705, 21.702], [2.647, 0.934, 23.467], [0.895, 0.986, 21.511], [10.855, 8.522, 16.6], [3.72, 8.402, 19.04], [7.893, 7.48, 23.101], [3.214, 9.453, 15.438], [7.414, 9.416, 16.148], [2.646, 10.068, 21.995], [6.247, 3.099, 17.303], [3.213, 3.816, 18.382], [3.293, 4.237, 16.34], [9.84, 2.361, 19.349], [2.951, 2.295, 19.692], [5.699, 9.927, 14.986], [4.405, 0.986, 21.513], [2.647, 8.624, 23.523], [4.567, 0.988, 19.392], [1.013, 5.842, 15.024], [7.894, 0.986, 21.514], [0.899, 3.706, 21.7], [6.144, 8.628, 23.529], [2.651, 4.82, 21.989], [9.647, 6.183, 23.469], [6.15, 3.381, 23.515], [4.374, 3.906, 14.754], [2.814, 3.376, 14.138], [0.56, 10.523, 14.601], [8.144, 1.155, 19.32], [4.39, 2.096, 17.586], [5.401, 4.698, 13.244], [9.927, 10.389, 19.931], [10.05, 5.766, 17.619], [1.784, 3.056, 15.763], [1.516, 10.058, 16.006], [8.005, 2.715, 14.397], [8.344, 10.358, 14.474], [5.957, 4.767, 15.982], [8.142, 7.648, 15.524], [8.782, 5.172, 15.034], [7.014, 1.176, 14.354], [6.721, 7.717, 13.034], [10.536, 3.086, 15.195], [4.298, 8.382, 14.171], [6.796, 1.059, 16.553], [6.88, 6.115, 14.367], [7.504, 6.19, 18.372], [10.073, 9.899, 13.231]]}, "run_times": ["melt and quench of 2 cells with the learned potential PET-MAD, 64 runs (167 atoms): 2,597 to 5,814 s each on 4 vCPUs (AMD EPYC, Intel Xeon).", "r²SCAN relaxation in VASP, 128 runs (167 atoms): 1,083 to 16,173 s each on 16 vCPUs (AMD EPYC, Intel Xeon).", "HSE06 single point in VASP, 4 runs (167 atoms): 1,856 to 2,210 s each on 16 vCPUs (AMD EPYC, Intel Xeon)."]}